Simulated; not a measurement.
{"formula": "MgRu2Ga2", "space_group": "P4/mbm", "property": "phonon-limited electrical resistivity", "method": {"name": "An attempt at harmonic phonons and their coupling to the electrons by linear response in r²SCAN, without spin–orbit coupling", "program": "dft", "known_error": "In our tests, several metals that have been made had an imaginary phonon in PBEsol, and of the 48 that didn't, three had one in r²SCAN."}, "values": {"resistivity_300K_microohm_cm": null}, "structure": {"cell": {"a": 6.911, "c": 3.076}, "sites": [["Mg", "2a", 0, 0, 0], ["Ru", "4h", 0.1606, 0.6606, 0.5], ["Ga", "4g", 0.3653, 0.8653, 0]], "relaxed_in": "r²SCAN", "starting_structure": "a calculated one from the Open Quantum Materials Database"}, "ground_state": {"method": "r²SCAN", "program": "dft", "energy_above_hull_meV_per_atom": 0, "magnetic_order": "none"}, "notes_on_the_results": {"notes": ["No value is given. In r²SCAN it has an imaginary harmonic phonon, of 5.3i meV at Γ. The crystal may distort, or be held by its atoms' own motion, or the functional may be wrong. In that phonon, Ru has 77% of the atoms' mean square displacement and Ga 23%. That displacement is 100% in the plane of a and b. Of the mean square motion between Ru and its nearest neighbours (Ga), 1% is along the bonds and the rest across them."]}, "run_times": {"this_property": ["r²SCAN single point, 2 runs (10 atoms): 11 s (72 k-points) and 15 s (550 k-points) on 4 vCPUs (Intel Xeon).", "r²SCAN relaxation (10 atoms, 252 k-points, 2 steps): 13 s on 4 vCPUs (Intel Xeon).", "r²SCAN DFPT electron–phonon coupling with its ground state, Boltzmann resistivity and Eliashberg equations, stopped early after an imaginary phonon (10 atoms, 216 k-points, 8-point q-mesh): 3.2 min on 60 vCPUs (Intel Xeon).", "Together these used 3.2 vCPU-hours."]}}